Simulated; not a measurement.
{"step": "SiH2F2* → SiH2F* + F*", "face": "NbSi₂(10-12)", "about": "Part of a network of reactions for the thermal atomic layer deposition of NbSi2 on itself. The slab was cut from the crystal at rev-vdW-DF2's lattice (a = 4.810, c = 6.607 Å), and is 7.6 Å thick, with its lowest 52% of atoms held and Si outermost. In rev-vdW-DF2 it had the lowest surface energy, by only 1 to 3%, of 24 endings of 6 low-index faces that aren't polar, each in its smallest cell, at chemical potentials midway between those of the film's equilibria with its two neighbouring solids. In rev-vdW-DF2's tests of this slab with Cl, CO and an adatom, a finer k-mesh than the energies' moved an energy of adsorption by up to 0.006 eV (0.5%), a wider cell (where the site was the same) by 0.01 eV (1.0%), and more held layers by 0.03 eV (2.5%), where the percentages are of those energies' mean size.", "method": "Plane-wave PAW DFT in our DFT code. rev-vdW-DF2 made the structures and vibrations, from starts that learned potentials proposed, and r²SCAN+rVV10, optB88-vdW and RPBE are single points on those structures. optB88-vdW is close kin to rev-vdW-DF2, so their agreement shows little, and RPBE has no dispersion, so it binds large fragments too weakly. A star marks what is adsorbed. Each fragment is alone in its cell on a clean face, where a film that grows is crowded and rough. Energies are electronic, with no zero-point energy unless they say so. The slab is Nb27Si60, with its lowest 45 atoms held, in a cell of 1.53 nm² by 22.5 Å, with a dipole correction. Its k-mesh is 2×2 shifted for structures and 3×3 shifted for energies, which are extrapolated from a Gaussian smearing of 0.2 eV. Each energy had a search for lower electronic states. rev-vdW-DF2's also tested for a magnet, and the other methods have spin only where it found one. Wavenumbers are with the slab held still, so by the reduced mass the stretch of a bond to one of its atoms is too low, by up to about half where that atom is much the lighter. Reactants and products are each at their lowest found, and apart, from runs that aren't among those timed here. For a metal complex that any cycle doses, a whole silane, H2, O2, O3 and N2O, that is only among the forms in which it lands from the gas. Free molecules and solids were relaxed in rev-vdW-DF2 too, in cells and meshes of their own, and each method has one cutoff for them and the slab. Atoms count as bonded within 1.22 times the sum of their covalent radii plus 0.1 Å, and hollows of different stacking aren't told apart.", "search": "The learned potential PET-MAD began 18 scans and 40 guesses with the bonds half made, and refined the lowest, which it also tried at 24 other places. Another learned potential climbed from 32 copies of the lowest tops. DFT tried 3 of the lowest paths, and a lower one may exist. Moves between sites and conformers are taken to be faster than the step. One calculator jumped between all these structures, which is the likely cause of any warning on its trajectory's energy.", "known_errors": ["Against 15 barriers of small molecules on Ru, Rh, Ir and NiAl, derived from measurements (three are those of functionals that match molecular beams, one of them RPBE), the mean absolute error was 0.41 eV (46% of the mean size) in rev-vdW-DF2, 0.50 (55%) in r²SCAN+rVV10, 0.35 (39%) in optB88-vdW and 0.16 (18%) in RPBE. On average rev-vdW-DF2 put the 7 from the gas 0.56 eV (77%) too low, the 5 splittings on the surface 0.29 eV (31%) too low and the 3 recombinations 0.28 eV (22%) too high. In rev-vdW-DF2, 29 differences between them of over 0.2 eV (0.87 on average) were 58% off, and 86% had the right sign. So rev-vdW-DF2 missed our pass mark (0.2 eV and 25%, with differences under 50% off and 85% right in sign). RPBE met it. Trends between faces are barely tested. No measured case had a halogen, a precursor or a large ligand, or was on Mo or a silicide.", "A random 162 steps were searched again on PET-MAD alone, about three times as hard and from another seed. In rev-vdW-DF2 its top was over 0.1 eV lower (about 14% of a typical barrier) in 24, and that much higher in 11. Only 10 of the lower ones were converged saddles that lead to the products, and those were at most 0.5 eV lower.", "As a test of the program alone, VASP made r²SCAN+rVV10 single points on the same structures for 1099 steps of smaller fragments without spin. Its barriers differed from our DFT code's by a mean 0.004 eV (0.6% of their mean size), and by at most 0.03."], "outcome": "The top is a saddle that was converged on DFT's forces, with a negative curvature along its mode. DFT relaxations from its two sides gave the structures before and after it. Those could stop at 0.05 eV/Å, so either may be a shelf and no true minimum.", "top_above_the_reactants_eV": {"rev-vdW-DF2": 0.55, "r²SCAN+rVV10": 0.6, "optB88-vdW": 0.61, "RPBE": 0.55, "range": "0.06 eV, 10% of their mean size (0.06 eV without RPBE)"}, "top_above_the_free_molecule_eV": {"rev-vdW-DF2": -0.3, "r²SCAN+rVV10": -0.36, "optB88-vdW": -0.1, "RPBE": 0.39, "range": "0.75 eV, 261% of their mean size (0.26 eV without RPBE)", "signs": "differ, but only by RPBE's"}, "reaction_energy_eV": {"rev-vdW-DF2": 0.07, "r²SCAN+rVV10": 0.04, "optB88-vdW": -0.03, "RPBE": 0.07, "range": "0.10 eV, of values near zero (0.10 eV without RPBE)", "signs": "too near zero to tell"}, "rates": {"about": "By transition-state theory, at kT/h over the highest in free energy of the top and the two sides, with no tunnelling, diffusion or count of equivalent paths. Where two fragments meet, a constant is per site, and is to be multiplied by both coverages. The adsorbate's atoms vibrate harmonically on a rigid slab, with imaginary modes and those under 50 cm⁻¹ raised to that, which understates the entropy of what is loosely bound.", "°C": [200, 300, 400], "forward": {"rev-vdW-DF2_zero_point_change_to_the_top_eV": -0.04, "rev-vdW-DF2_prefactor_over_the_top_at_300_°C_per_s": "3.2e+12", "log10_rate_constant_per_s": {"rev-vdW-DF2": [7.0, 8.0, 8.7], "r²SCAN+rVV10": [6.5, 7.6, 8.4], "optB88-vdW": [6.4, 7.5, 8.3], "RPBE": [7.0, 8.0, 8.7], "range": [0.6, 0.5, 0.4], "range_without_RPBE": [0.6, 0.5, 0.4]}}, "backward": {"rev-vdW-DF2_zero_point_change_to_the_top_eV": -0.04, "rev-vdW-DF2_prefactor_over_the_top_at_300_°C_per_s": "1.9e+12", "log10_rate_constant_per_s": {"rev-vdW-DF2": [7.6, 8.4, 9.0], "r²SCAN+rVV10": [6.8, 7.7, 8.4], "optB88-vdW": [5.9, 7.0, 7.8], "RPBE": [7.6, 8.4, 9.0], "range": [1.7, 1.4, 1.2], "range_without_RPBE": [1.7, 1.4, 1.2]}}, "from_the_gas": {"about": "Of an ideal gas that is trapped at every collision, and then either leaves or takes this step, on 15 sites a nm².", "collisions_per_site_and_s_at_10_Pa": [9800.0, 8900.0, 8200.0], "log10_chance_per_collision": {"rev-vdW-DF2": [-1.3, -1.8, -2.1], "r²SCAN+rVV10": [-0.7, -1.3, -1.6], "optB88-vdW": [-3.3, -3.4, -3.5], "RPBE": [-8.6, -7.8, -7.2], "range": [7.9, 6.5, 5.6], "range_without_RPBE": [2.6, 2.1, 1.9]}}}, "in_rev-vdW-DF2": {"apart": {"SiH2F2*": "Si to 2 Nb and 1 Si; H to 1 Nb (×2)", "F*": "F to 1 Nb and 1 Si", "SiH2F*": "Si to 1 Nb and 1 Si; H to 1 Nb"}, "along_the_path": {"before": {"eV_against_the_top_on_the_structures_mesh": -0.55, "parting_Si2–F5_Å": 1.62, "bonded": "Si to 2 Nb and 1 Si; H to 1 Nb (×2)"}, "top": {"eV_against_the_top_on_the_structures_mesh": 0.0, "parting_Si2–F5_Å": 2.17, "bonded": "Si to 2 Nb and 1 Si; H to 1 Nb (×2); F to 1 Si"}, "after": {"eV_against_the_top_on_the_structures_mesh": -0.42, "parting_Si2–F5_Å": 3.91, "bonded": "Si to 2 Nb and 2 Si; H to 1 Nb (×2); F to 1 Nb and 1 Si"}}, "at_the_top": {"bonds_to_the_slab_Å": {"Si2–Nb(s)": [2.54, 2.55], "Si2–Si(s)": [2.63], "H3–Nb(s)": [1.91], "H4–Nb(s)": [1.91], "F5–Si(s)": [1.75]}, "own_bonds_Å": {"F1–Si2": 1.6, "Si2–H3": 1.69, "Si2–H4": 1.71, "Si2–F5": 2.17}, "bader_charge_e": -1.11, "bader_charges_e": {"F1": -0.84, "Si2": 1.65, "H3": -0.54, "H4": -0.51, "F5": -0.88}, "work_function_eV": {"clean": 4.98, "with_it": 5.07}, "d_band_centre_of_the_bonded_atoms_when_clean_eV": 0.62, "largest_move_of_a_slab_atom_Å": 0.16, "wavenumbers_cm-1": "176i 106 112 156 215 263 274 467 604 623 877 1013 1160 1454 1463", "structure_Å": "F1 0.00 0.00 2.54; Si2 0.59 0.10 1.06; H3 1.79 -1.08 1.22; H4 0.19 1.74 0.80; F5 2.35 1.15 1.74; Nb(s) 0.33 1.46 -1.08; Nb(s) 1.71 -1.39 -0.66; Si(s) 2.81 1.06 0.05"}}, "run_times": ["a search for a fragment's poses with the learned potential PET-MAD (92 atoms): 348 s on 16 vCPUs (AMD EPYC).", "a search for a step's saddles with the learned potential PET-MAD (92 atoms): 466 s on 16 vCPUs (AMD EPYC).", "rev-vdW-DF2 search for a saddle and its ends in our DFT code, with the learned potential PET-MAD choosing the steps, 2 runs (92 atoms): 318 to 443 s each on 16 vCPUs (AMD EPYC).", "rev-vdW-DF2 relaxation of a slab in our DFT code (87 atoms): 33 s on 16 vCPUs (AMD EPYC).", "rev-vdW-DF2 single point on a slab in our DFT code, with a search for lower electronic states, 3 runs (87 to 92 atoms): 16 to 177 s each on 16 vCPUs (AMD EPYC).", "r²SCAN+rVV10 single point on a slab in our DFT code, with a search for lower electronic states, 2 runs (87 to 92 atoms): 96 to 126 s each on 16 vCPUs (AMD EPYC).", "optB88-vdW single point on a slab in our DFT code, with a search for lower electronic states, 2 runs (87 to 92 atoms): 34 to 36 s each on 16 vCPUs (AMD EPYC).", "RPBE single point on a slab in our DFT code, with a search for lower electronic states, 2 runs (87 to 92 atoms): 29 to 31 s each on 16 vCPUs (AMD EPYC).", "searches for saddles and their ends with a learned potential, and not DFT (92 atoms): 25 s on one shared H100.", "rev-vdW-DF2 force constants of an adsorbate by finite differences in our DFT code (92 atoms): 272 s on 16 vCPUs (AMD EPYC)."]}